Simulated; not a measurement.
{"formula": "NpPd2Si2", "space_group": "I4/mmm", "property": "surface energy and work function", "of": {"face": "(0 0 1)", "terminations": ["Np, with Si at 1.17 Å beneath it as cut", "Si, with 2 Pd at 1.34 Å beneath it as cut"]}, "method": {"name": "r²SCAN on a slab", "program": "dft", "known_error": "In our r²SCAN tests on four faces of Fe and Ni, work functions were 0.25 to 1.0 eV too low, and Fe's mean surface energy matched measurement; other magnets' are untested."}, "notes": ["The slab was started in the crystal's magnetic order, and no other was tried at the face.", "Its f electrons can settle in other orbitals than the crystal's, which isn't checked directly. In our tests that moved a metal's surface energy by about 0.1 J/m², and made an oxide's far too high.", "The surface stress is rough: in our test on one face of a metal, it went from 0.8 to 1.9 N/m with the mesh and the thickness.", "The moments are sizes, for each element's outermost atoms, however deep those lie. Each is within a sphere whose radius is about 0.4 of its atom's shortest bond, so a change in that bond at the face changes the value by that alone.", "The cut breaks 23.1 Np–Pd (3.24 to 3.28 Å), 23.1 Np–Si (3.15 to 3.18 Å) and 5.8 Si–Si (2.34 Å) bonds per nm², for the two new faces together.", "The slab's two sides differ, so its energy and stress are their means, and any pair of numbers is in the order of the terminations.", "The slab is bare and stoichiometric. A learned potential (PET-OMat) chose its cut and starting positions, from which r²SCAN relaxed it, with its middle held. A reconstruction may have been missed, and no other thickness was tried.", "The values leave out spin–orbit coupling.", "The remaining notes are on the crystal's structure and ground state.", "A partly filled 5f shell has several states in r²SCAN, and a calculation can end in one that is up to 0.1 eV per atom above the lowest, with another gap and another ranking of the magnetic orders. In our tests, r²SCAN's volumes for metals with moments on uranium, plutonium or americium ran from 6% too small to 15% too large.", "The ground state's moments on neptunium are the spins alone, without the orbital moments that spin–orbit coupling brings. The real moments on neptunium, and their order, may be quite different, and in many such metals they vanish.", "DFT can miss strong correlation in the 5f bands of neptunium, so the real states at the Fermi level may be quite different.", "r²SCAN can give a metal moments that are too large, or that the real one lacks, and can choose the wrong order."], "caution": "Some of these results are doubtful; see the notes after them.", "structure": {"cell": {"a": 4.161, "c": 10.06}, "sites": [["Np", "2a", 0, 0, 0], ["Pd", "4d", 0, 0.5, 0.25], ["Si", "4e", 0, 0, 0.3836]], "relaxed_in": "r²SCAN", "starting_structure": "a calculated one from the Materials Project", "slab": {"atoms": 30, "thickness_A": 15.1, "surface_cell": {"a": 4.16, "b": 8.33, "gamma": 90.0}}}, "values": {"mean_surface_energy_J_per_m2": 1.76, "work_function_eV": [2.59, 4.62], "mean_tensile_surface_stress_averaged_over_directions_N_per_m": 0.3, "outer_atoms_move_out_from_slab_middle_A": [{"Np": -0.21}, {"Si": -0.21}], "moment_within_spheres_of_topmost_atoms_μB": [{"Np": 3.84}, {"Np": 3.75}], "their_moment_within_spheres_in_the_crystal_μB": [{"Np": 3.72}, {"Np": 3.72}]}, "ground_state": {"method": "r²SCAN", "program": "dft", "energy_above_hull_meV_per_atom": 0, "magnetic_order": "antiferromagnetic"}, "notes_on_the_results": {"notes": ["The final run leaves forces of up to 0.24 eV/Å, so the slab isn't fully relaxed.", "The final run lies 0.03 J/m² above the end of the relaxation, so it may be in another state of its spins or orbitals, in which the atoms weren't relaxed.", "Another cut of this face, which the learned potential puts about as low or lower, wasn't calculated to the end or failed a check.", "The remaining notes are on the crystal's structure and ground state.", "Learned potentials relaxed some other structures of this formula and put them higher, and DFT didn't calculate them, so one may still be lower.", "In its magnetic order, a distortion strains the crystal by up to 0.7%, which is averaged out in the structure that is given."]}, "run_times": {"this_property": ["The learned potential PET-OMat, first guess at the structure, which DFT may not use (10 atoms): 9 s on 4 vCPUs (Intel Xeon).", "The learned potential PET-OMat, screening and relaxations of candidate slabs, 4 runs (at most 96 atoms): from 48 s (1 face) to 1.9 min (12 faces) on 16 vCPUs, summing to 4.7 min.", "r²SCAN relaxation in a fixed cell, 3 runs (spin-polarised, cell with vacuum): from 25 min (20 atoms, 45 k-points, 5 steps) to 46 min (40 atoms, 36 k-points, 4 steps) on 16 vCPUs (Intel Xeon), summing to 1.7 h.", "r²SCAN relaxation in a fixed cell, 3 runs (spin-polarised, cell with vacuum): from 26 min (30 atoms, 45 k-points, 4 steps) to 3.9 h (60 atoms, 25 k-points, 5 steps) on 32 vCPUs (AMD EPYC), summing to 7.3 h.", "r²SCAN single point, with its SCF unconverged, 5 runs (spin-polarised): from 19 min (10 atoms, 1,183 k-points) to 33 min (30 atoms, 91 k-points, cell with vacuum) on 16 vCPUs (Intel Xeon), summing to 2.2 h.", "r²SCAN single point, with its SCF unconverged, 4 runs (60 atoms, spin-polarised, cell with vacuum): from 74 min to 2.0 h (both of those: 52 k-points) on 32 vCPUs, summing to 7.0 h.", "r²SCAN single point, 7 runs (spin-polarised): from 10 min (10 atoms, 1,521 k-points) to 30 min (20 atoms, 585 k-points) on 32 vCPUs (AMD EPYC), summing to 2.2 h.", "r²SCAN single point (10 atoms, 1,183 k-points, spin-polarised): 6.3 min on 16 vCPUs (AMD EPYC).", "r²SCAN relaxation in a fixed cell, with its SCF unconverged, 3 runs (spin-polarised, cell with vacuum): from 12 min (30 atoms, 45 k-points) to 1.7 h (60 atoms, 27 k-points) on 16 vCPUs, summing to 2.8 h.", "r²SCAN single point, out of memory, 2 runs (60 atoms, spin-polarised, cell with vacuum): 3 s (49 k-points) and 4 s (52 k-points) on 32 vCPUs (Intel Xeon).", "Together these used 639 vCPU-hours.", "These runs were for 6 cuts of its faces together."]}}